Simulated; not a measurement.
{"formula": "Ba4BiP2", "space_group": "I-42d", "property": "band gap", "method": {"name": "HSE06, without phonons or spin–orbit coupling", "program": "dft", "known_error": "In our tests HSE06 closed several narrow gaps, of up to 0.3 eV, and an optical one of 0.75 eV. A zero can also be false where the real crystal has a lower symmetry."}, "caution": "Some of these results are doubtful; see the notes after them.", "structure": {"cell": {"a": 10.041, "c": 9.992}, "sites": [["Ba", "16e", 0.0742, 0.1718, 0.3162], ["Bi", "4a", 0, 0, 0], ["P", "8d", 0.3754, 0.25, 0.125]], "relaxed_in": "r²SCAN+rVV10", "starting_structure": "a calculated one from the Alexandria database"}, "values": {"band_gap_eV": 0.0, "sizes_of_the_largest_moments_within_atomic_spheres_μB": {"Bi": 0.25, "P": 0.18}}, "ground_state": {"method": "r²SCAN+rVV10", "program": "dft", "energy_above_hull_meV_per_atom": 89, "band_gap_eV": 0.0, "band_gap_with_spin_orbit_eV": 0.0, "magnetic_order": "ferromagnetic", "kind_of_order_is_decided_in_this_method": false}, "notes_on_the_results": {"notes": ["It isn't counted as a half-metal in HSE06: the majority spin has a gap of 1.58 eV, but the Fermi level lies at or beyond its lower edge.", "HSE06's run for the gap ends with other moments than the ground state's: the net moment per formula unit goes from 0.54 to 0.89 μB.", "The remaining notes are on the crystal's structure and ground state.", "The magnetic order is undecided, since the lowest states are too close to rank with confidence. DFT often gives a metal weak moments that the real one lacks, so this one's may not be real.", "The moments vanish in a run with spin–orbit coupling, so the magnetic order that is given may exist only without it."]}, "run_times": {"this_property": ["HSE06 single point with band energies (14 atoms, 3×3×3 k-mesh, bands at 9 k-points, spin-polarised): 54 s on 16 vCPUs (AMD EPYC)."]}}